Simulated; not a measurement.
{"subject": "β-Ga₂O₃ with Mn on 4.17% of the Ga sites (1.6×10²¹ cm⁻³)", "series": ["Dopants on 4.17% of the Ga sites of β-Ga₂O₃ (1.6×10²¹ cm⁻³)", "Mn on Ga in β-Ga₂O₃"], "host": {"name": "β-Ga₂O₃", "space_group": "C2/m", "conventional_vectors_ang": {"a": [12.256, 0.0, 0.005], "b": [0.0, 3.04, 0.0], "c": [-1.389, 0.0, 5.641]}, "about": "Its lattice was relaxed beforehand in our DFT code, with r²SCAN.", "conduction_edge_at": "Γ", "valence_edge_at": "a point 0.70 Å⁻¹ from Γ"}, "cell": {"about": "One neutral dopant in a periodic cell with the undoped lattice, so the dopants form an ordered array, all of them substitutional, with no pairs, clusters or compensating defects. It doesn't show whether so much can be dissolved, or how much of it would be active in a real sample. In particular, one neutral dopant can't form a negative DX centre by taking another's electron.", "formula": "Ga23O36Mn", "nearest_dopants_apart_ang": 8.7, "vectors_ang": [[4.74, 4.56, 5.643], [-4.74, 4.56, -5.643], [-7.517, 4.56, 5.638]]}, "structure": {"method": "r²SCAN in VASP 6.6.1 (our patched build), on a k-mesh of 3×3×3, through Γ, with our own optimiser. PBEsol first relaxed 14 starts with no symmetry in a cell of 60 atoms: the dopant on each of the 2 distinct sites, and on the best one or two, with its neighbours moved out or in, with a bond broken in either of two ways, and shaken. r²SCAN then relaxed the lowest few there, each with the symmetry that it nearly had, and the best once more with no symmetry and a bond stretched. That search was repeated in a cell of 30 atoms, where free electrons cost more, and its best form, if new, was tried too. A form with less symmetry is taken only if it's lower by about 0.03 eV. In r²SCAN, a dopant whose valence differs from the replaced atom's began with a moment, and unless one is given lost it, or was lower without it. A hybrid's own relaxation, which wasn't run, might trap a carrier that this leaves free.", "known_error": "The search can miss a lower form for a dopant with two or more spare electrons. ", "site": "Ga 4i, beside 6 O", "point_group": "m", "keeps_the_site's_symmetry": true, "dopant's_move_ang": 0.02, "bonds_ang": ["O 1.898", "O 1.931", "O 2.007", "O 2.007", "O 2.138", "O 2.138"], "moment_bohr_magnetons": 4.0, "the_replaced_atom's_bonds_ang": ["O 1.938", "O 1.945", "O 1.945", "O 2.012", "O 2.073", "O 2.073"], "atoms_near_the_dopant_ang": ["Mn 0.000 0.000 0.000", "O 1.867 0.000 0.344", "O -1.821 0.000 -0.644", "O -0.366 1.581 1.181", "O -0.366 -1.581 1.181", "O 0.177 1.581 -1.428", "O 0.177 -1.581 -1.428", "Ga 0.010 3.051 -0.003", "Ga 0.010 -3.051 -0.003", "Ga -1.690 1.539 -2.102", "Ga -1.690 -1.539 -2.102", "Ga -3.192 0.000 0.644", "Ga 0.129 -1.535 2.940", "Ga 0.129 1.536 2.940", "Ga 2.901 -1.521 0.610", "Ga 2.901 1.521 0.610", "O 1.107 0.000 3.217", "Ga 1.523 1.529 -2.709", "Ga 1.523 -1.529 -2.709", "O 2.502 0.000 -2.399", "O -1.340 0.000 -3.235", "O 1.923 -3.049 0.332", "O 1.923 3.049 0.332", "O -2.707 0.000 2.410", "O -1.884 -3.049 -0.699", "O -1.884 3.049 -0.699"], "other_forms": [{"energy_over_it_eV": 0.0, "site": "Ga 4i, beside 6 O", "point_group": "1", "keeps_the_site's_symmetry": false, "dopant's_move_ang": 0.03, "bonds_ang": ["O 1.914", "O 1.932", "O 1.960", "O 2.031", "O 2.072", "O 2.211"], "moment_bohr_magnetons": 4.0}, {"energy_over_it_eV": 0.57, "site": "Ga 4i, beside 6 O", "point_group": "m", "keeps_the_site's_symmetry": true, "dopant's_move_ang": 0.06, "bonds_ang": ["O 1.915", "O 1.949", "O 1.949", "O 1.952", "O 2.034", "O 2.034"], "moment_bohr_magnetons": 2.0}, {"energy_over_it_eV": 0.63, "site": "Ga 4i, beside 4 O", "point_group": "m", "keeps_the_site's_symmetry": true, "dopant's_move_ang": 0.19, "bonds_ang": ["O 1.812", "O 1.861", "O 1.914", "O 1.914"], "moment_bohr_magnetons": 4.0}], "notes": ["Another site or form lies close, and the other methods might prefer it."]}, "lattice_strain": {"method": "r²SCAN in VASP 6.6.1 (our patched build): the doped cell's stress, less the undoped cell's and corrected for the plane waves' cutoff and the forces left on its atoms, over the host's stiffness. This is the strain that would free the cell, to first order, averaged over the dopant's orientations. It includes the free carriers' own effect. The bands below are at the undoped lattice, and the gap's further change is the undoped host's under this strain, in r²SCAN.", "known_error": "Against measured lattices, for 17 dopants in Si, Ge, diamond, GaAs, GaSb and two oxides, the median error in the strain over the dopants' density was 0.25 Å³, or 9%, with every sign right, which passed our check. In those oxides, Nb's in SrTiO₃ was 1% too large, and Sn's in In₂O₃ 37% too small. It has no layered host.", "mean_linear_strain_percent": 0.061, "by_axis_percent": {"along a": -0.407, "along b": 0.362, "normal to a and b": 0.228}, "linear_strain_over_the_dopants'_density_ang3": 0.39, "gap's_further_change_eV": -0.013}, "bands": {"method": "Each method is a self-consistent run in VASP 6.6.1 (our patched build) on the structure above, with a Gaussian smearing of 0.08 eV and no spin–orbit coupling. Our own script unfolds its orbitals by projecting them on the host's Bloch states. A doped cell's band edge is where most of the weight of the host's edge state has gone, so the dopant's own states may lie in the gap beyond it. Where the dopant splits degenerate states, an edge or valley is the mean of those that fold onto one k-point of the cell. Changes are from the same cell with no dopant, and an edge's own shift is against the mean potential at the cores of the host's atoms beyond the dopant's neighbours. A share on an atom is that of the weight within all the atoms' spheres. Carriers count as free where over half of their orbital (or 35%, if that gives a whole number of them) lies on the host's few states nearest the edge, or nearly all on its nearest dozen, and the edge itself holds some. Two filled orbitals that share one such state evenly count as one. The plane waves reach 430 eV, with the PAW files Ga_d_GW, Mn_pv and O_GW. The array folds host states near the conduction edge onto each other, and the dopant's self-consistent potential mixes them. The scattering potential is the root-mean-square matrix element between those that first become nearly level, about 1.21 eV from the edge and 0.67 Å⁻¹ apart, times the cell's volume. Where a second band is nearly level at the same wavevector, the mean includes the element with it too, which may be zero by symmetry. In the Born approximation the rate of scattering between them goes as its square. It isn't a mobility, and says nothing of scattering between other states. It's left out where the dopant mixes them strongly with further levels. Levels are from the doped cell's valence edge, and their ranges are over the k-points that were run. The dopant's own are the states with over a quarter of their weight on it, within the energies that were looked at.", "known_error": "Which of a dopant's carriers are bound, and its own levels, weren't checked against measurements, and one dopant in a cell can't be a mixture of charge states. Mo on 6.25% of In₂O₃'s In sites has no free electrons here in HSE06, though measured Mo-doped films have 2 to 5×10²⁰ cm⁻³. In our tests on F in ZnO and Al in Si, a cutoff of 620 eV with finer grids moved the meta-GGAs' change of gap, Fermi level and mass by at most 1%. For Al in 54 atoms of Si, a finer k-mesh moved HSE06's by 3%, 1% and under 1%. The array's shape matters. For 147 dopants in two shapes of cell, scaled to one concentration, r²SCAN's change of gap differed by a median of 0.012 eV (28% of it), and for one in ten by over 0.04 eV, or more than its own size. ", "HSE06, a screened hybrid": {"k_mesh": "2×2×2, shifted off Γ", "spin": "It was started with a moment, and the array's moments are all parallel. An edge's level is the two spins' mean.", "outcome": "It gives no free carriers.", "moment_bohr_magnetons": {"cell": 4.0, "in_the_dopant's_sphere": 3.76, "in_its_neighbours'": 0.08}, "undoped_gap_eV": 4.149, "gap_change_eV": 0.105, "conduction_edge": {"shift_eV": 0.109, "weight_kept_percent": 92, "on_the_dopant_percent": 2.6, "minority_spin_over_majority_eV": 0.009}, "valence_edge": {"shift_eV": 0.004, "weight_kept_percent": 96, "on_the_dopant_percent": 0.9, "minority_spin_over_majority_eV": 0.028}, "gap_between_the_cell's_filled_and_empty_bands_at_the_k_points_run_eV": 2.674, "conduction_band_at_the_level_that_one_electron_for_each_dopant_would_reach": {"slope_over_the_undoped_band's": 0.97, "with_only_the_seven_nearest_put_down_to_the_array": 0.97, "with_the_array's_own_slowing": 0.96, "weight_kept_percent": 96, "on_the_dopant_percent": 2.0, "mostly_in_its_shell": "d", "on_the_replaced_atom_when_undoped_percent": 2.1}, "scattering_potential_for_electrons_eV_ang3": 38.0, "impurity_bands_in_the_gap": [{"spin": "majority", "mean_eV": 1.24, "range_eV": [1.15, 1.33], "filled_percent": 100, "on_the_dopant_percent": 46, "on_its_neighbours_percent": 43, "can_hold_electrons": 1}, {"spin": "majority", "mean_eV": 4.03, "range_eV": [4.0, 4.09], "filled_percent": 0, "on_the_dopant_percent": 67, "on_its_neighbours_percent": 24, "can_hold_electrons": 1}], "dopant's_own_levels": [{"shell": "d", "lies": "in the gap", "spin": "majority", "mean_eV": 1.24, "range_eV": [1.15, 1.32], "filled_percent": 100, "on_the_dopant_percent": 46}, {"shell": "d", "lies": "in the gap", "spin": "majority", "mean_eV": 4.03, "range_eV": [4.0, 4.06], "filled_percent": 0, "on_the_dopant_percent": 67}, {"shell": "d", "lies": "in the conduction band", "spin": "minority", "mean_eV": 5.93, "range_eV": [5.79, 6.07], "filled_percent": 0, "on_the_dopant_percent": 89}, {"shell": "d", "lies": "in the conduction band", "spin": "minority", "mean_eV": 6.42, "range_eV": [6.36, 6.54], "filled_percent": 0, "on_the_dopant_percent": 63}, {"shell": "d", "lies": "in the conduction band", "spin": "minority", "mean_eV": 7.29, "range_eV": [7.04, 7.4], "filled_percent": 0, "on_the_dopant_percent": 66}], "energies_looked_at_eV": [-1.2, 7.8], "notes": ["The cell's own gap is narrower than that between these edges, since other states lie between them."]}, "r²SCAN, a meta-GGA": {"k_mesh": "4×4×4, shifted off Γ", "spin": "It was started with a moment, and the array's moments are all parallel. An edge's level is the two spins' mean.", "outcome": "It gives no free carriers.", "moment_bohr_magnetons": {"cell": 4.0, "in_the_dopant's_sphere": 3.7, "in_its_neighbours'": 0.11}, "undoped_gap_eV": 2.964, "gap_change_eV": 0.105, "conduction_edge": {"shift_eV": 0.107, "weight_kept_percent": 97, "on_the_dopant_percent": 1.1, "minority_spin_over_majority_eV": 0.018}, "valence_edge": {"shift_eV": 0.002, "weight_kept_percent": 97, "on_the_dopant_percent": 4.5, "split_in_the_majority_spin_between": [{"shift_eV": -0.029, "weight_percent": 77}, {"shift_eV": 0.082, "weight_percent": 19}], "minority_spin_over_majority_eV": 0.022}, "gap_between_the_cell's_filled_and_empty_bands_at_the_k_points_run_eV": 0.732, "impurity_bands_in_the_gap": [{"spin": "majority", "mean_eV": 0.05, "range_eV": [0.01, 0.08], "filled_percent": 100, "on_the_dopant_percent": 28, "on_its_neighbours_percent": 32, "can_hold_electrons": 1}, {"spin": "majority", "mean_eV": 1.81, "range_eV": [1.74, 1.88], "filled_percent": 100, "on_the_dopant_percent": 60, "on_its_neighbours_percent": 32, "can_hold_electrons": 1}, {"spin": "majority", "mean_eV": 2.69, "range_eV": [2.61, 2.75], "filled_percent": 0, "on_the_dopant_percent": 65, "on_its_neighbours_percent": 26, "can_hold_electrons": 1}], "dopant's_own_levels": [{"shell": "d", "lies": "in the valence band", "spin": "majority", "mean_eV": -0.14, "range_eV": [-0.47, 0.08], "filled_percent": 100, "on_the_dopant_percent": 30}, {"shell": "d", "lies": "in the gap", "spin": "majority", "mean_eV": 1.81, "range_eV": [1.74, 1.88], "filled_percent": 100, "on_the_dopant_percent": 60}, {"shell": "d", "lies": "in the gap", "spin": "majority", "mean_eV": 2.69, "range_eV": [2.61, 2.75], "filled_percent": 0, "on_the_dopant_percent": 65}, {"shell": "d", "lies": "in the conduction band", "spin": "minority", "mean_eV": 4.4, "range_eV": [4.15, 5.0], "filled_percent": 0, "on_the_dopant_percent": 83}, {"shell": "d", "lies": "in the conduction band", "spin": "minority", "mean_eV": 5.66, "range_eV": [5.38, 6.04], "filled_percent": 0, "on_the_dopant_percent": 58}], "energies_looked_at_eV": [-1.1, 6.6], "notes": ["The cell's own gap is narrower than that between these edges, since other states lie between them."]}, "TASK, a meta-GGA made for band gaps": {"k_mesh": "4×4×4, shifted off Γ", "spin": "It was started with a moment, and the array's moments are all parallel. An edge's level is the two spins' mean.", "outcome": "It gives no free carriers.", "moment_bohr_magnetons": {"cell": 4.0, "in_the_dopant's_sphere": 3.86, "in_its_neighbours'": -0.06}, "undoped_gap_eV": 4.058, "gap_change_eV": 0.104, "conduction_edge": {"shift_eV": 0.107, "weight_kept_percent": 98, "on_the_dopant_percent": 0.6, "minority_spin_over_majority_eV": 0.029}, "valence_edge": {"shift_eV": 0.003, "weight_kept_percent": 97, "on_the_dopant_percent": 4.4, "split_in_the_majority_spin_between": [{"shift_eV": -0.027, "weight_percent": 74}, {"shift_eV": 0.084, "weight_percent": 22}], "minority_spin_over_majority_eV": 0.013}, "gap_between_the_cell's_filled_and_empty_bands_at_the_k_points_run_eV": 0.585, "impurity_bands_in_the_gap": [{"spin": "majority", "mean_eV": 0.05, "range_eV": [0.0, 0.08], "filled_percent": 100, "on_the_dopant_percent": 25, "on_its_neighbours_percent": 34, "can_hold_electrons": 1}, {"spin": "majority", "mean_eV": 1.72, "range_eV": [1.65, 1.78], "filled_percent": 100, "on_the_dopant_percent": 57, "on_its_neighbours_percent": 36, "can_hold_electrons": 1}, {"spin": "majority", "mean_eV": 2.44, "range_eV": [2.37, 2.5], "filled_percent": 0, "on_the_dopant_percent": 61, "on_its_neighbours_percent": 31, "can_hold_electrons": 1}], "dopant's_own_levels": [{"shell": "d", "lies": "in the gap", "spin": "majority", "mean_eV": 1.72, "range_eV": [1.65, 1.78], "filled_percent": 100, "on_the_dopant_percent": 57}, {"shell": "d", "lies": "in the gap", "spin": "majority", "mean_eV": 2.44, "range_eV": [2.37, 2.49], "filled_percent": 0, "on_the_dopant_percent": 61}, {"shell": "d", "lies": "in the conduction band", "spin": "minority", "mean_eV": 5.22, "range_eV": [5.05, 5.38], "filled_percent": 0, "on_the_dopant_percent": 89}, {"shell": "d", "lies": "in the conduction band", "spin": "minority", "mean_eV": 5.86, "range_eV": [5.63, 5.98], "filled_percent": 0, "on_the_dopant_percent": 66}, {"shell": "d", "lies": "in the conduction band", "spin": "minority", "mean_eV": 6.53, "range_eV": [6.34, 6.74], "filled_percent": 0, "on_the_dopant_percent": 64}], "energies_looked_at_eV": [-1.2, 7.7], "notes": ["The cell's own gap is narrower than that between these edges, since other states lie between them."]}, "LAK, a meta-GGA made for gaps and bonding": {"k_mesh": "4×4×4, shifted off Γ", "spin": "It was started with a moment, and the array's moments are all parallel. An edge's level is the two spins' mean.", "outcome": "It gives no free carriers.", "moment_bohr_magnetons": {"cell": 4.0, "in_the_dopant's_sphere": 3.7, "in_its_neighbours'": 0.12}, "undoped_gap_eV": 3.243, "gap_change_eV": 0.102, "conduction_edge": {"shift_eV": 0.105, "weight_kept_percent": 98, "on_the_dopant_percent": 1.1, "minority_spin_over_majority_eV": 0.014}, "valence_edge": {"shift_eV": 0.003, "weight_kept_percent": 97, "on_the_dopant_percent": 4.8, "split_in_the_majority_spin_between": [{"shift_eV": -0.038, "weight_percent": 60}, {"shift_eV": 0.049, "weight_percent": 35}], "minority_spin_over_majority_eV": 0.022}, "gap_between_the_cell's_filled_and_empty_bands_at_the_k_points_run_eV": 0.927, "impurity_bands_in_the_gap": [{"spin": "majority", "mean_eV": 1.74, "range_eV": [1.68, 1.81], "filled_percent": 100, "on_the_dopant_percent": 59, "on_its_neighbours_percent": 33, "can_hold_electrons": 1}, {"spin": "majority", "mean_eV": 2.81, "range_eV": [2.74, 2.87], "filled_percent": 0, "on_the_dopant_percent": 66, "on_its_neighbours_percent": 26, "can_hold_electrons": 1}], "dopant's_own_levels": [{"shell": "d", "lies": "in the gap", "spin": "majority", "mean_eV": 1.74, "range_eV": [1.68, 1.81], "filled_percent": 100, "on_the_dopant_percent": 59}, {"shell": "d", "lies": "in the gap", "spin": "majority", "mean_eV": 2.81, "range_eV": [2.74, 2.86], "filled_percent": 0, "on_the_dopant_percent": 66}, {"shell": "d", "lies": "in the conduction band", "spin": "minority", "mean_eV": 4.55, "range_eV": [4.44, 4.66], "filled_percent": 0, "on_the_dopant_percent": 88}, {"shell": "d", "lies": "in the conduction band", "spin": "minority", "mean_eV": 5.3, "range_eV": [5.1, 5.41], "filled_percent": 0, "on_the_dopant_percent": 65}, {"shell": "d", "lies": "in the conduction band", "spin": "minority", "mean_eV": 6.01, "range_eV": [5.68, 6.35], "filled_percent": 0, "on_the_dopant_percent": 59}], "energies_looked_at_eV": [-1.1, 6.8], "notes": ["The cell's own gap is narrower than that between these edges, since other states lie between them."]}, "agreement": "The methods agree on the number of free carriers. At the undoped lattice the gap widens in HSE06, r²SCAN, TASK and LAK."}, "run_times": ["PBEsol relaxation of a doped cell in VASP, 28 runs (30 to 60 atoms): 47 to 2,423 s each on 8 vCPUs (AMD EPYC, Intel Xeon).", "r²SCAN relaxation of a doped cell in VASP, 10 runs (30 to 60 atoms): 743 to 5,780 s each on 32 vCPUs (AMD EPYC, Intel Xeon).", "r²SCAN stress of the doped cell in VASP (60 atoms): 2,222 s on 32 vCPUs (AMD EPYC).", "r²SCAN stress of the undoped cell in VASP (60 atoms): 1,383 s on 32 vCPUs (AMD EPYC).", "r²SCAN bands of the doped cell in VASP (60 atoms): 1,187 s on 32 vCPUs (AMD EPYC).", "r²SCAN bands of the undoped cell in VASP (60 atoms): 1,016 s on 32 vCPUs (AMD EPYC).", "TASK bands of the doped cell in VASP (60 atoms): 2,125 s on 32 vCPUs (Intel Xeon).", "TASK bands of the undoped cell in VASP (60 atoms): 1,125 s on 32 vCPUs (AMD EPYC).", "LAK bands of the doped cell in VASP (60 atoms): 2,866 s on 32 vCPUs (AMD EPYC).", "LAK bands of the undoped cell in VASP (60 atoms): 1,066 s on 32 vCPUs (AMD EPYC).", "HSE06 bands of the doped cell in VASP (60 atoms): 10,050 s on 32 vCPUs (AMD EPYC).", "HSE06 bands of the undoped cell in VASP (60 atoms): 4,177 s on 32 vCPUs (AMD EPYC)."]}